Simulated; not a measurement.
{"formula": "K3SmAs2S8", "space_group": "C2/c", "property": "relaxed structure and ground state", "method": {"name": "optB88-vdW", "program": "VASP 6.6.1", "in_general": "The crystal is relaxed with density functional theory in VASP, a plane-wave PAW code, using optB88-vdW, a nonlocal van der Waals functional, with spin. DFT starts from a learned potential's guess (PET-MAD or PET-OMat) where that lies near the starting structure, and from the starting structure too where the guess goes far. A few collinear magnetic orders are tried wherever a moment survives, and the relaxation keeps the starting symmetry unless such an order lowers it. All this is at 0 K, for perfectly ordered crystals, without zero-point energy, spin–orbit coupling or a Hubbard U. VASP gives the energies, forces and stresses, and our own optimiser moves the atoms and the cell, with the stress corrected for the finite cutoff.", "caveats": ["Sm's empty 4f level may really lie below the conduction band, and narrow the gap.", "Holding 4f in the core can leave false steps in formation energy against La and Lu, which keep it in the valence. We haven't measured them in optB88-vdW. A frozen 4f shell overstates the lanthanides' contraction. In our r²SCAN tests against measured cells, insulators' volumes were typically 2% too large with Pr or Nd and 1 to 2% too small with Dy to Tm, against 0.5% too large with Y, La or Lu.", "Our PAW files hold the 4f electrons of Sm in the core, as those of a trivalent ion, so its 4f moments and levels are left out unless a method treats that shell by name."]}, "notes": ["Sm is calculated as trivalent, with its 4f electrons held in the core, so their moment and levels are left out."], "values": {"volume_Å3_per_atom": 27.26, "density_g_per_cm3": 2.93, "formation_energy_eV_per_atom": -1.006, "band_gap_eV": 1.46, "least_direct_gap_eV": 1.61, "magnetic_order_without_4f_moments": "none"}, "structure": {"cell": {"a": 10.394, "b": 18.688, "c": 8.765, "beta": 116.3}, "sites": [["K", "4a", 0, 0, 0], ["K", "4e", 0, 0.2371, 0.25], ["K", "4e", 0, 0.4961, 0.25], ["Sm", "4e", 0, 0.7432, 0.25], ["As", "8f", 0.2195, 0.3791, 0.1049], ["S", "8f", 0.0135, 0.3581, 0.517], ["S", "8f", 0.1821, 0.1755, 0.6463], ["S", "8f", 0.2007, 0.172, 0.0646], ["S", "8f", 0.2452, 0.0069, 0.872]], "relaxed_in": "optB88-vdW", "starting_structure": "a measured one from the Crystallography Open Database", "before_relaxation": {"space_group": "C2/c", "cell": {"a": 10.374, "b": 18.823, "c": 8.848, "beta": 117.01}, "sites": [["K", "4a", 0, 0, 0], ["K", "4e", 0, 0.2362, 0.25], ["K", "4e", 0, 0.495, 0.25], ["Sm", "4e", 0, 0.743, 0.25], ["As", "8f", 0.218, 0.3769, 0.104], ["S", "8f", 0.0129, 0.3562, 0.5177], ["S", "8f", 0.1835, 0.1768, 0.6524], ["S", "8f", 0.2008, 0.1718, 0.0593], ["S", "8f", 0.2461, 0.0115, 0.8716]]}}, "measured": ["Measured at 220 K: a = 10.374 Å, b = 18.823 Å, c = 8.848 Å and β = 117.01° (Wu et al., Inorganic Chemistry, 2006; COD 4332844). The relaxed volume is 0.8% smaller. In the measured cell, the relaxed fractional coordinates put every atom within 0.09 Å of its measured place."], "notes_on_the_results": {"notes": ["Relaxed K₃SmAs₂S₈: space group C2/c, 28 atoms in the primitive cell, 27.26 Å³ per atom, 2.93 g/cm³", "Neighbours: K1 has 8 S (4 at 3.13 to 3.21 and 4 at 3.72 to 3.74 Å). K2 and K3 have 8 S at 3.20 to 3.45 Å. Sm has 8 S at 2.83 to 3.10 Å. As has 4 S (1 at 2.16 and 3 at 2.21 Å) [AsS₄ tetrahedron, angles 105 to 113°]. S1 and S2 have 1 As at 2.21 Å, 1 Sm at 2.83 to 2.87 Å and 3 K at 3.21 to 3.72 Å. S3 has 1 As at 2.21 Å, 2 Sm at 3.06 and 3.10 Å and 2 K at 3.39 and 3.74 Å. S4 has 1 As at 2.16 Å and 4 K at 3.13 to 3.27 Å. The shortest K–As distance is 3.75 Å.", "DFT ends in this structure both from the starting structure and from a learned potential's guess.", "Formation energy: −1.006 eV per atom, from bcc K (space group Im-3m), rhombohedral Sm (space group R-3m), grey As (space group R-3m) and orthorhombic S₈ (space group Fddd).", "Holding 4f in the core can leave false steps in formation energy against La and Lu, which keep it in the valence. We haven't measured them in optB88-vdW. A frozen 4f shell overstates the lanthanides' contraction. In our r²SCAN tests against measured cells, insulators' volumes were typically 2% too large with Pr or Nd and 1 to 2% too small with Dy to Tm, against 0.5% too large with Y, La or Lu. Sm's empty 4f level may really lie below the conduction band, and narrow the gap.", "Magnetism: no moments survive from a start with parallel spins. Sm's 4f moment is left out, since its 4f electrons are held in the core.", "Band gap (optB88-vdW): 1.46 eV, indirect, from the zone-boundary point k = (0, 1, 0) to Γ. The least direct gap is 1.61 eV, at the zone-boundary point k = (0, 1, 0). Here k is in the reciprocal axes of the conventional cell."]}, "run_times": {"this_calculation": ["The learned potential PET-OMat, first guess at the structure, which DFT may not use (28 atoms): 13 s on 4 vCPUs (AMD EPYC).", "VASP, optB88-vdW single point, 3 runs (28 atoms): from 67 s (6 k-points, spin-polarised, light settings) to 4.3 min (36 k-points) on 32 vCPUs, summing to 7.0 min.", "The learned potential PET-OMat, finite-difference Hessian to precondition DFT's relaxation, 2 runs (28 atoms): 13 to 15 s each on 4 vCPUs (AMD EPYC).", "VASP, optB88-vdW relaxation, 2 runs (28 atoms): 4.1 min (4 k-points, 4 steps) and 5.2 min (6 k-points, 5 steps) on 32 vCPUs (AMD EPYC).", "VASP, optB88-vdW single point with band energies (28 atoms, 16 k-points, bands at 55 k-points): 9.2 min on 32 vCPUs (AMD EPYC).", "Together these used 14 vCPU-hours."]}}